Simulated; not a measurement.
{"formula": "HgIn4As4Se", "space_group": "R3m", "property": "quasiparticle band gap", "method": {"name": "G₀W₀ from HSE06, without phonons or spin–orbit coupling", "program": "dft", "known_error": "In our tests on six crystals whose gaps in r²SCAN are too narrow to start from, G₀W₀ from HSE06 without spin–orbit coupling was 0.1 to 0.5 eV wider than the measured gap."}, "notes": ["Spin–orbit coupling on Hg and In can narrow the gap by tenths of an eV or more where their p or d states form a band edge, above all a degenerate one.", "The DFT code gives the quasiparticle levels, and our own scripts extrapolate them in plane waves and k-points and interpolate them onto a denser mesh of k-points."], "caution": "The crystal's structure or ground state is in some doubt; see the notes after the results.", "values": {"band_gap_eV": 0.32, "gap_type": "direct", "valence_top_at": "Γ", "conduction_bottom_at": "Γ", "least_direct_gap_eV": 0.32, "numerical_error_eV": 0.05, "quasiparticle_weight_at_valence_top": 0.74, "quasiparticle_weight_at_conduction_bottom": 0.76, "gap_between_the_same_states_in_HSE06_eV": 0.31, "gap_between_the_same_states_with_bare_exchange_eV": 4.5, "band_gap_with_spin_orbit_eV": null}, "structure": {"cell": {"a": 4.304, "c": 52.931}, "sites": [["Hg", "3a", 0, 0, 0], ["In", "3a", 0, 0, 0.1972], ["In", "3a", 0, 0, 0.3978], ["In", "3a", 0, 0, 0.5965], ["In", "3a", 0, 0, 0.7975], ["As", "3a", 0, 0, 0.0483], ["As", "3a", 0, 0, 0.2471], ["As", "3a", 0, 0, 0.4477], ["As", "3a", 0, 0, 0.8474], ["Se", "3a", 0, 0, 0.6458]], "relaxed_in": "r²SCAN+rVV10", "starting_structure": "a calculated one, made by putting other elements into a structure from the Materials Project or the Crystallography Open Database and relaxing it with the learned potential PET-OMat"}, "ground_state": {"method": "r²SCAN+rVV10", "program": "dft", "energy_above_hull_meV_per_atom": 10, "band_gap_eV": 0.0, "band_gap_with_spin_orbit_eV": 0.0, "magnetic_order": "none"}, "notes_on_the_results": {"notes": ["On 49 k-points, with the screening and the empty bands cut off at 100 eV, G₀W₀'s gap is an unconverged 0.38 eV. Extrapolating the mesh, from 25 and 49 points, changes that by 0.00 eV. Extrapolating the basis, by runs with harder PAW files and cutoffs of up to 260 eV on a coarser mesh, and by a remainder that is fitted to higher cutoffs in small cells, changes it by −0.06 eV. The numerical error is about ±0.05 eV, mostly from the basis.", "The gap with spin–orbit coupling isn't given. The coupling's effect is taken from r²SCAN's band edges, and without a hybrid the crystal has hardly any gap.", "The remaining notes are on the crystal's structure and ground state.", "The ground state's bands, in r²SCAN+rVV10, touch or overlap only slightly, and that functional can close a real gap."]}, "run_times": {"this_property": ["G₀W₀@HSE06 quasiparticle energies with their ground state, 4 runs (10 atoms): from 23 s (4 k-points, 782 bands, 105 eV screening cutoff) to 99 s (4 k-points, 2,785 bands, 260 eV screening cutoff) on 16 vCPUs (AMD EPYC), summing to 3.3 min.", "G₀W₀@HSE06 quasiparticle energies with their ground state (10 atoms, 49 k-points, 717 bands, 100 eV screening cutoff): 43 s on 60 vCPUs (Intel Xeon).", "G₀W₀@HSE06 quasiparticle energies with their ground state (10 atoms, 4 k-points, 717 bands, 100 eV screening cutoff): 27 s on 4 vCPUs (AMD EPYC).", "r²SCAN+rVV10 single point with band energies (10 atoms, 196 k-points, bands at 11 k-points): 15 s on 4 vCPUs (AMD EPYC).", "r²SCAN single point, 2 runs (10 atoms): 14 s (49 k-points) and 35 s (361 k-points) on 4 vCPUs (AMD EPYC).", "r²SCAN single point with band energies, 2 runs (10 atoms, 196 k-points): 16 s (bands at 88 k-points) and 42 s (bands at 280 k-points) on 16 vCPUs (AMD EPYC).", "r²SCAN single point with band energies (10 atoms, 196 k-points, bands at 3 k-points): 23 s on 4 vCPUs (AMD EPYC).", "Together these used 2.0 vCPU-hours."]}}